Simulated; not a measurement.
{"formula": "MgHgSn2As4", "space_group": "I-4", "property": "Seebeck coefficient against doping and temperature", "of": {"carriers": "holes"}, "method": {"name": "Boltzmann equation at a constant relaxation time, on r²SCAN's bands with spin–orbit coupling and without rVV10", "program": "The DFT code and BoltzTraP2 26.3.1", "known_error": "In our tests on six undoped semimetals at 300 K, it had the wrong sign in four, and missed the measured coefficients by 9 to 177 μV/K. In later tests with the DFT code on ScAs and WSi₂, whose bands overlap by over 1 eV, it had the right signs, and missed their small coefficients by up to 7 μV/K. In our tests on 18 doped crystals with gaps under 1 eV in r²SCAN, it missed 76 measured coefficients by 24 μV/K in the median, and nine in ten by under 100."}, "notes": ["BoltzTraP2 interpolated the bands from 183 k-points that symmetry leaves distinct, and misses further points near the edges by about 2 meV.", "The undoped values hang on the gap, and the coefficient above all on the assumption that electrons and holes have the same relaxation time.", "Each mass is that of one parabolic band with as many holes and the same conductivity or Seebeck coefficient. Those are of the holes alone, and count the undoped crystal's own among them.", "The values without an axis are for grains of all orientations side by side.", "While one sign of carrier conducts, the coefficient depends on how the relaxation time changes with energy, and not on its length. The second set of values has scattering in proportion to the density of states, which in doped crystals missed measurements by more, nearly always falling short, and sometimes had the wrong sign.", "Doping only moves the Fermi level in the static crystal's bands, which is crude at 10²¹ per cm³. Phonon drag and polarons are left out, and whether the crystal can be so doped or so heated isn't calculated.", "The remaining notes are on the crystal's structure and ground state.", "The ground state's two gaps alone don't show whether spin–orbit coupling has inverted the bands."], "caution": "Some of these results are doubtful; see the notes after them.", "values": {"net_doping_per_cm3": [1e+18, 1e+19, 1e+20, 1e+21], "seebeck_coefficient_microvolt_per_K": {"300 K": [262, 269, 118, 46], "600 K": [-60, 255, 204, 86], "900 K": [-66, 86, 255, 118]}, "seebeck_coefficient_with_scattering_by_density_of_states_microvolt_per_K": {"300 K": [-267, -82, 60, 16], "600 K": [-76, -169, -69, 32], "900 K": [-46, -84, -168, 28]}, "seebeck_coefficient_by_axis_microvolt_per_K": {"a": {"300 K": [261, 270, 117, 47], "600 K": [-64, 253, 204, 87], "900 K": [-70, 80, 255, 118]}, "c": {"300 K": [264, 265, 119, 44], "600 K": [-53, 260, 204, 84], "900 K": [-57, 97, 254, 116]}}, "conductivity_over_relaxation_time_1e18_per_ohm_m_s": {"300 K": [0.072, 0.53, 4.9, 42], "600 K": [0.53, 0.61, 4.7, 41], "900 K": [1.4, 1.2, 4.5, 39]}, "conductivity_over_relaxation_time_by_axis_1e18_per_ohm_m_s": {"a": {"300 K": [0.071, 0.52, 4.9, 42], "600 K": [0.53, 0.61, 4.7, 41], "900 K": [1.4, 1.2, 4.5, 39]}, "c": {"300 K": [0.075, 0.54, 5.0, 42], "600 K": [0.51, 0.62, 4.8, 41], "900 K": [1.3, 1.1, 4.6, 39]}}, "undoped_seebeck_coefficient_microvolt_per_K": {"300 K": -148, "600 K": -97, "900 K": -77}, "undoped_seebeck_coefficient_with_scattering_by_density_of_states_microvolt_per_K": {"300 K": -123, "600 K": -57, "900 K": -41}, "undoped_seebeck_coefficient_by_axis_microvolt_per_K": {"a": {"300 K": -150, "600 K": -99, "900 K": -81}, "c": {"300 K": -145, "600 K": -91, "900 K": -69}}, "undoped_conductivity_over_relaxation_time_1e18_per_ohm_m_s": {"300 K": 0.12, "600 K": 0.64, "900 K": 1.5}, "undoped_conductivity_over_relaxation_time_by_axis_1e18_per_ohm_m_s": {"a": {"300 K": 0.12, "600 K": 0.65, "900 K": 1.5}, "c": {"300 K": 0.12, "600 K": 0.62, "900 K": 1.4}}, "undoped_carriers_of_each_sign_per_cm3": {"300 K": 1.1e+17, "600 K": 1.1e+18, "900 K": 3.6e+18}, "fermi_level_below_the_valence_band_top_eV": {"300 K": [-0.06, 0.0, 0.1, 0.32], "600 K": [-0.17, -0.07, 0.06, 0.31], "900 K": [-0.25, -0.17, 0.01, 0.29]}, "conductivity_mass_in_electron_masses": {"300 K": [0.53, 0.54, 0.57, 0.68], "600 K": [0.58, 0.58, 0.6, 0.69], "900 K": [0.62, 0.63, 0.64, 0.72]}, "seebeck_mass_in_electron_masses": {"300 K": [0.78, 0.81, 0.95, 1.5], "600 K": [0.99, 1.0, 1.1, 1.5], "900 K": [1.2, 1.2, 1.2, 1.5]}, "highest_power_factor_over_relaxation_time_1e10_W_per_m_K2_s": {"300 K": 8.7, "600 K": 30, "900 K": 54}, "doping_at_that_power_factor_per_cm3": {"300 K": 1e+21, "600 K": 1e+21, "900 K": 9e+20}, "seebeck_coefficient_at_that_power_factor_microvolt_per_K": {"300 K": 46, "600 K": 87, "900 K": 124}, "with_a_coefficient_of_at_least_100_microvolt_per_K": {"highest_power_factor_over_relaxation_time_1e10_W_per_m_K2_s": {"300 K": 7.0, "600 K": 30}, "doping_at_that_power_factor_per_cm3": {"300 K": 1e+20, "600 K": 7e+20}, "seebeck_coefficient_at_that_power_factor_microvolt_per_K": {"300 K": 101, "600 K": 101}}, "gap_of_these_bands_eV": 0.1}, "structure": {"cell": {"a": 6.095, "c": 11.921}, "sites": [["Mg", "2a", 0, 0, 0], ["Hg", "2c", 0, 0.5, 0.25], ["Sn", "2b", 0, 0, 0.5], ["Sn", "2d", 0, 0.5, 0.75], ["As", "8g", 0.2467, 0.2518, 0.8766]], "relaxed_in": "r²SCAN+rVV10", "starting_structure": "a calculated one from the Open Quantum Materials Database"}, "ground_state": {"method": "r²SCAN+rVV10", "program": "dft", "energy_above_hull_meV_per_atom": 13, "magnetic_order": "none"}, "notes_on_the_results": {"notes": ["The undoped crystal's own electrons and holes change the coefficient by 10 μV/K or more up to 10¹⁸ per cm³ at 300 K, up to 10¹⁹ at 600 K and up to 10²⁰ at 900 K, and the second set's often at heavier doping and lower temperature too. Those values, of which some even have their sign reversed, hang on the gap, and on giving electrons and holes the same relaxation time. r²SCAN usually makes a gap too narrow. HSE06 gives these bands a gap of 0.41 eV.", "The bands have a gap of 0.10 eV, against a gap of 0.19 eV without spin–orbit coupling. A narrow gap or an overlap can change much with the method, and these results with it.", "Within 0.3 eV of their top, the valence bands have maxima at Γ (one valley) and at Γ (one valley, 0.03 eV lower).", "The highest power factor is sought among the dopings of 10¹⁷ to 10²¹ per cm³ that give the coefficient the carriers' own sign, and leave the Fermi level within 0.5 eV of the gap. At 300 K it is still rising at one of those limits. At 300 and 600 K its coefficient is under 100 μV/K in size, so the carriers' own conduction of heat would leave a poor thermoelectric.", "The remaining notes are on the crystal's structure and ground state.", "In r²SCAN+rVV10, a gap as narrow as this crystal's is often half the real one, or less."]}, "run_times": {"this_property": ["r²SCAN single point, 2 runs (8 atoms): 10 s (4×4×4 k-mesh) and 21 s (200 k-points) on 4 vCPUs (Intel Xeon Platinum 8259CL).", "r²SCAN single point with band energies, 3 runs (8 atoms, 5×5×5 k-mesh): from 15 s (bands at 3 k-points) to 30 s (bands at 97 k-points) on 4 vCPUs (Intel Xeon), summing to 62 s.", "r²SCAN+SOC single point with band energies, 4 runs (8 atoms, 75 k-points): from 17 s (bands at 15 k-points) to 46 s (bands at 77 k-points) on 16 vCPUs (AMD EPYC), summing to 2.0 min.", "BoltzTraP2, band interpolation and Boltzmann transport (8 atoms, 8 bands, 183 irreducible k-points): 9 s on 4 vCPUs (Intel Xeon).", "BoltzTraP2, band interpolation and search for valleys (8 atoms, 8 bands, 183 irreducible k-points): 10 s on 4 vCPUs (Intel Xeon).", "Together these used 39 vCPU-minutes."]}}